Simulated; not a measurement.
{"property": "capture of carriers at a defect's level", "host": "rhombohedral LaAlO₃", "formula": "LaAlO3", "space_group": "R-3c", "defect": "Ca on a site of La", "symbol": "Ca_La", "level": "(0/-1)", "series": ["Capture at the levels of Ca_La in rhombohedral LaAlO₃", "Capture at the (0/-1) level of Ca_La in rhombohedral LaAlO₃, alone and with a neighbouring defect", "Capture at the (0/-1) level of defects on a site of La in rhombohedral LaAlO₃", "Capture at the (0/-1) level of Ca on a cation's site, in several hosts"], "method": "Every value is calculated by DFT, and not measured, in our plane-wave PAW DFT code. Each is under its method's name: the screened hybrid HSE06; DD-r²SCAN, which is r²SCAN with a share of 1/ε∞ = 0.226 of unscreened exact exchange; the middle-range hybrid HISS; or plain r²SCAN, whose gap is too narrow. The cell has 160 sites, on r²SCAN's lattice, with one mean-value k-point and smooth cutoffs centred on 510 eV (HSE06 and HISS) and 540 eV (DD-r²SCAN and r²SCAN). Each charge's start came from a search of many sites, shapes and spins in r²SCAN and HSE06, on an earlier build. HSE06 relaxed those starts. To find two states that a downhill path joins, one charge's structure is then given the other charge and relaxed. Each method relaxed both states at those spins, and followed each along the line through the minima, with closed shells kept unpolarised. Lower electronic states were searched for at both minima's structures, and not at the other points. The points take a looser SCF tolerance than the default, which moved a test's energy by under 0.2 meV. Where the carrier leaves its orbital on the defect, the difference of the two curves is extended as a straight line. Levels have Kumagai and Oba's correction (Phys. Rev. B 89, 195205), and count from that method's own band edges. The ions beyond the cell are added, as a second vibration that a point charge displaces, to the relaxation energies, Huang–Rhys factors, light, barriers and cross-sections. Cross-sections follow Alkauskas, Yan and Van de Walle (Phys. Rev. B 90, 075202), on each method's anharmonic curves. All take HSE06's electron–phonon coupling with the bands within 26 meV of the edge, uncorrected for the cell's charge, and a point charge's Sommerfeld factor at HSE06's harmonic mean mass. That analysis is by our own code. There is no spin–orbit coupling, dispersion term, vibrational entropy or narrowing of the gap by vibrations.", "lab_check": {"result": "This kind missed most of the marks that were set before it was compared with measurements. Only its levels passed. The figures are HSE06's, mostly for Si, Ge and GaN, and no gate oxide or silicon nitride was checked.", "levels": "Passed in HSE06 and DD-r²SCAN, and missed in the other two. 55 of 57 were found, and missed by 0.13 eV on average (10% of the gap), and by up to 0.67. DD-r²SCAN's missed by 0.13, HISS's by 0.18 and r²SCAN's by 0.28. Differences within a host missed by 0.14 eV, which is 90% of their mean size, though those over 0.2 eV had the right sign in 93% of pairs. The only three in oxides (Ga₂O₃ and ZnO) were all about 0.4 eV too shallow (34 to 71% of their depth). HSE06's gaps of GaN and AlN are 8% too narrow, and the other hybrids' 5 to 16% too wide. Oxides' gaps may be further off.", "relaxation_energies": "Missed. 20 were too large by 0.17 eV on average (53% of the measured mean), as an offset and not a factor, and the other hybrids' were larger still. In GaN about 0.07 eV of that comes from how the measured ones are defined. Changes within a host were good to 28%, and those over 0.1 eV had the right sign in 96% of pairs. Ten phonon energies were 37% too low, largely as they leave out the ions beyond the cell.", "light": "Missed. All 16 energies were too low, by 0.45 eV on average (17%; DD-r²SCAN's missed by 12% and HISS's by 11%) and by up to 1.3 in ZnO, though changes over 0.2 eV within a host all had the right sign. Ten widths in GaN were within 11% on average, but their order was unreliable.", "cross_sections": "Missed badly. 30 of 44 got a value. The 16 that release under three times their relaxation energy were off by a median factor of 10, and by up to 10⁵. The other 14 were off by a median factor of about 6,000, and by up to 10¹⁰ or more, nearly all too low, as were all 7 at attractive centres.", "barriers": "Missed. The cross-sections' own had a value for only 11, which missed by 0.02 eV on average, or as much as their size. Of the 16 classical barriers on the curves, 8 were under 0.1 eV, and the rest were 0.12 to 2.3 eV. So a high barrier or a small cross-section here doesn't show that the real capture is slow."}, "known_error": "A random sample, of 69 levels of 25 defects, was repeated in HSE06 in a cell about twice as large, at one k-point. In gaps over 2 eV the levels moved by 0.3% of the gap on average, the relaxation energies by 1.5% of their mean and the barriers by 5% of theirs. In narrower gaps those were 1.3%, 7% and 27%, the last mostly in a few cases. Cross-sections typically moved under twofold, but at worst by over 10⁵ (in Ge). By the later, fuller set of those repeats, about one in nine distances between the minima, and one in seven Huang–Rhys factors, moved by 10% or more. Searching 26 crossings in all coordinates changed their barriers by about 20% of their mean, and lowered 5 by over 0.1 eV. In a small cell, VASP's HSE06 repeated 172 sums of the two relaxation energies to 0.3% of their mean in the wider gaps, and to 0.5% in the narrower. In one more it ended in another electronic state, and was 55% higher. A barrier that rests on an extended curve is rough. Searching 61 defects again, with three times the random moves, found a lower state at 7 of their 183 stable charges (4%).", "definitions": "Q is the mass-weighted distance along the straight line from the higher charge's minimum (x = 0) to the lower's (x = 1). A charge's relaxation energy is its energy at the other's structure above its own minimum. Its phonon energy is from the cell's curvature along Q about that minimum, and its Huang–Rhys factor counts the phonons in its relaxation. A barrier on the curves is the least classical energy at which the two states meet, with the carrier at its band's edge. Tunnelling or a crossing off the line can make a real activation energy far lower, and a repulsive centre's field adds to it. Marcus's is (released − λ)²/4λ, for the mean relaxation energy λ, where the two are within twofold. A capture is inverted if it releases more than the final charge's relaxation energy. Light's energies are vertical ones, between the level and that band's edge. They're given where they lie in the gap and both charges keep the carrier on the defect, and don't show that it glows. A width is at half height, for a Gaussian. It takes one vibration along the line for all those in the cell, and so is narrower than they would give wherever soft and stiff ones both take part. A cross-section is for direct capture by many phonons alone, into one final structure, and is the coefficient over √(3kT/m), with the density-of-states mass. It leaves out capture through excited or hydrogen-like states, other vibrations, Auger capture and light, so a real one can be far larger. The carrier is taken to be in its band, though many oxides trap holes by themselves. A host's atom between the sites, with an empty site beside it, has sometimes just swung aside by about 1 Å, with its bonds whole. A small v is a vacancy.", "band_gap_eV": {"HSE06": 5.47, "DD-r²SCAN": 6.24, "HISS": 6.16, "r²SCAN": 4.39}, "level_above_valence_band_eV": {"HSE06": 0.27, "DD-r²SCAN": 0.68, "HISS": 0.62}, "distance_between_the_minima_u½Å": {"HSE06": 3.56, "DD-r²SCAN": 2.97, "HISS": 2.87}, "longest_move_of_an_atom_Å": {"HSE06": 0.23, "DD-r²SCAN": 0.21, "HISS": 0.19}, "part_of_each_relaxation_energy_from_ions_beyond_the_cell_eV": 0.33, "states": [{"charge": 0, "net_spin_μB": 1, "structure_in_HSE06": "One Ca lies on a 12-fold site of La, with 12 O at 2.42 to 3.01 Å.", "relaxation_is_a_rough_one_from_an_extended_curve_in": "HSE06, DD-r²SCAN and HISS", "relaxation_energy_eV": {"HSE06": 0.73, "DD-r²SCAN": 0.93, "HISS": 1.01}, "phonon_energy_meV": {"HSE06": 17, "DD-r²SCAN": 25, "HISS": 30}, "Huang_Rhys_factor": {"HSE06": 28.0, "DD-r²SCAN": 28.0, "HISS": 27.0}}, {"charge": -1, "net_spin_μB": 0, "structure_in_HSE06": "One Ca lies on a 12-fold site of La, with 12 O at 2.48 to 2.90 Å.", "relaxation_energy_eV": {"HSE06": 1.12, "DD-r²SCAN": 1.23, "HISS": 1.37}, "phonon_energy_meV": {"HSE06": 24, "DD-r²SCAN": 30, "HISS": 33}, "Huang_Rhys_factor": {"HSE06": 38.0, "DD-r²SCAN": 34.0, "HISS": 36.0}}], "electron_capture": {"reaction": "Ca_La(0) + e⁻ → Ca_La(-1)", "centre": "neutral", "energy_released_eV": {"HSE06": 5.2, "DD-r²SCAN": 5.57, "HISS": 5.54}, "barrier_on_the_curves_eV": {"HSE06": "over 2.5", "DD-r²SCAN": "over 2.5", "HISS": "over 2.5"}, "Marcus's_barrier_eV": {"HSE06": "over 2.5", "DD-r²SCAN": "over 2.5", "HISS": "over 2.5"}, "emitted_light_eV": {"HSE06": 4.07, "DD-r²SCAN": 4.34, "HISS": 4.18}, "its_width_at_0_K_eV": {"HSE06": 0.52, "DD-r²SCAN": 0.55, "HISS": 0.58}, "doubts_on_the_cross_section": "In HSE06 the capture releases over three times its relaxation energy, where one vibration gives far too little, and other routes usually take over.", "direct_multiphonon_cross_section_at_300_K_cm²": {"HSE06": "under 1e-24", "DD-r²SCAN": "under 1e-24", "HISS": "under 1e-24"}, "in_HSE06": {"coupling_eV_per_u½Å": 0.047, "coupling_taken_at": "Ca_La(0)", "Sommerfeld_factor_at_300_K": 1.0}}, "hole_capture": {"reaction": "Ca_La(-1) + h⁺ → Ca_La(0)", "centre": "attractive", "energy_released_eV": {"HSE06": 0.27, "DD-r²SCAN": 0.68, "HISS": 0.62}, "barrier_rests_on_an_extended_curve_in": "HSE06, DD-r²SCAN and HISS", "barrier_on_the_curves_eV": {"HSE06": 0.08, "DD-r²SCAN": 0.02, "HISS": 0.05}, "Marcus's_barrier_eV": {"HSE06": 0.12, "DD-r²SCAN": 0.04, "HISS": 0.07}, "absorbed_light_that_frees_the_carrier_eV": {"HSE06": 1.39, "DD-r²SCAN": 1.9, "HISS": 1.98}, "doubts_on_the_cross_section": "A value over 1.6e-14 cm² passes what s-wave scattering allows at 300 K, so it only shows that the capture is very fast.", "direct_multiphonon_cross_section_at_300_K_cm²": {"HSE06": 1.2e-14, "DD-r²SCAN": 7.3e-14, "HISS": 2.4e-14}, "its_range_among_the_hybrids_in_decades": 0.8, "in_HSE06": {"coupling_eV_per_u½Å": 0.024, "coupling_taken_at": "Ca_La(0)", "Sommerfeld_factor_at_300_K": 7.6, "coefficient_at_300_K_cm³_per_s": 8.6e-08, "cross_section_cm²": {"150 K": 9.4e-15, "450 K": 1.4e-14}, "its_activation_energy_near_300_K_eV": 0.01}}, "agreement_between_methods": {"the_level_lies": {"in the gap's lower half": "HSE06, DD-r²SCAN and HISS"}, "the_lower_barrier_on_the_curves_is": {"the hole's": "HSE06, DD-r²SCAN and HISS"}, "the_electron's_capture_is": {"inverted": "HSE06, DD-r²SCAN and HISS"}, "the_hole's_capture_is": {"not inverted": "HSE06, DD-r²SCAN and HISS"}, "range_of_λ_among_the_hybrids_as_percent_of_its_mean": 24}, "atoms_in_HSE06": {"orbital_that_takes_the_carrier": "By Löwdin's projections at x = 0.5 and one k-point, which can make like atoms differ, it has 25% on O4 (mostly p), 25% on O5 (mostly p), 6% on O13 (mostly p) and 6% on O14 (mostly p), and 12% on the half of the atoms that is furthest from the defect.", "bonds_and_near_distances_that_change_most_Å_from_0_to_-1": ["O4–O5 2.45 → 2.70", "La2–O5 2.896 → 2.657", "O14–La3 2.863 → 2.691", "O10–Ca1 2.892 → 2.726", "La1–O5 2.635 → 2.470", "O9–Ca1 2.742 → 2.901", "O3–Ca1 2.557 → 2.702"], "columns": "atom | place at x = 0, in Å from the defect's middle | move to x = 1, in Å | moments at x = 0 and 1, in μB | Bader charges likewise", "nearest_atoms": ["Ca1 | 0.00 0.00 0.00 | 0.11 0.01 -0.08 | 0.00 0.00 | 1.64 1.64", "O1 | -1.12 2.14 -0.08 | -0.01 0.02 0.00 | 0.00 0.00 | -1.62 -1.62", "O2 | -1.12 -2.21 -0.14 | -0.01 0.07 0.06 | 0.00 0.00 | -1.61 -1.62", "O3 | 0.26 -1.50 2.05 | 0.04 -0.05 0.07 | 0.00 0.00 | -1.61 -1.61", "O4 | 2.57 -0.04 -0.09 | 0.03 0.05 0.02 | 0.39 0.00 | -1.32 -1.62", "O5 | 1.37 -0.79 -2.09 | 0.00 -0.14 -0.18 | 0.37 0.00 | -1.33 -1.61", "O6 | -1.36 0.68 2.19 | 0.01 -0.05 -0.05 | 0.00 0.00 | -1.60 -1.61", "O7 | 1.35 0.99 2.12 | 0.02 -0.03 0.01 | 0.00 0.00 | -1.60 -1.61", "O8 | -1.35 -0.57 -2.28 | 0.01 -0.04 -0.01 | 0.00 0.00 | -1.60 -1.60", "O9 | -2.74 -0.04 -0.01 | -0.05 0.04 -0.06 | 0.00 0.00 | -1.60 -1.60", "O10 | 0.25 1.64 -2.37 | 0.04 -0.06 0.07 | 0.01 0.00 | -1.60 -1.61", "O11 | 1.58 2.47 -0.14 | -0.01 0.05 0.06 | 0.01 0.00 | -1.60 -1.60", "O12 | 1.59 -2.56 -0.08 | -0.02 0.05 0.00 | 0.00 0.00 | -1.59 -1.60", "Al1 | -2.56 1.56 1.01 | 0.01 0.00 0.00 | 0.00 0.00 | 2.59 2.59", "La1 | 0.09 -3.09 -2.21 | 0.03 0.03 -0.03 | 0.00 0.00 | 2.20 2.19", "O13 | 3.99 0.61 2.08 | 0.05 0.01 0.03 | 0.06 0.00 | -1.56 -1.59", "O14 | 0.05 -1.60 -4.29 | -0.12 0.05 -0.16 | 0.05 0.00 | -1.57 -1.59", "La2 | 2.82 -1.55 -4.48 | -0.03 0.01 0.04 | 0.00 0.00 | 2.19 2.19", "La3 | 0.10 0.02 -6.64 | 0.01 -0.01 0.01 | 0.00 0.00 | 2.19 2.19", "O15 | -1.33 -2.38 -6.52 | 0.00 -0.10 -0.10 | 0.01 0.00 | -1.59 -1.60"]}, "curves_in_HSE06": {"columns": "x | Q in u½Å | the cell's energy in eV above its own minimum, of Ca_La(0) | of Ca_La(-1). Brackets mark a point that the curve leaves out, as one charge's electrons are changing their state there or before it, and a dash one that wasn't obtained.", "points": ["-1.89 | -6.72 | 2.640 | 6.980", "-1.46 | -5.21 | 1.434 | 4.912", "-1.02 | -3.64 | 0.632 | 3.242", "-0.61 | -2.19 | 0.206 | 2.051", "0.00 | 0.00 | 0.000 | 0.797", "0.25 | 0.89 | 0.025 | 0.454", "0.50 | 1.78 | 0.083 | 0.206", "0.75 | 2.67 | (0.130) | 0.053", "1.00 | 3.56 | (0.138) | 0.000", "1.41 | 5.04 | (0.295) | 0.152", "1.81 | 6.45 | (0.758) | 0.621", "2.19 | 7.82 | (1.556) | 1.424", "2.57 | 9.17 | (2.756) | 2.628"]}, "host_crystal": {"primitive_cell_Å": ["-2.6844 1.5498 4.3704", "-2.6844 -1.5498 -4.3704", "0.0000 -3.0997 4.3704"], "supercell_matrix": [[-1, 1, -1], [-1, 1, 3], [3, 1, -1]], "nearest_image_Å": 13.1, "means_over_directions_in_r²SCAN": {"optical_permittivity": 4.42, "static_permittivity": 27.1, "mean_longitudinal_optical_phonon_meV": 78}, "masses_of_one_band_and_valley_in_HSE06": {"electron": {"density_of_states": 0.57, "harmonic_mean": 0.56}, "hole": {"density_of_states": 2.6, "harmonic_mean": 1.6}}}, "notes_on_the_results": {"notes_with_values_in_HSE06_unless_they_name_another_method": ["In r²SCAN a carrier spread over the cell on relaxing, so there are no values."]}, "run_times": ["HSE06 relaxation and search for lower electronic states in our DFT code, 3 runs (160 atoms): 21 to 39 s each on one H100.", "HSE06 in our DFT code: both charges' relaxations, the points of both curves, and the searches for lower electronic states (160 atoms): 185 s on one H100.", "HSE06 relaxation of the perfect supercell, and band edges in the primitive cell, in our DFT code (160 atoms): 13 s on one H100.", "HSE06 electron–phonon couplings with the band edges in our DFT code (160 atoms): 108 s on one H100.", "DD-r²SCAN in our DFT code: both charges' relaxations, the points of both curves, and the searches for lower electronic states (160 atoms): 277 s on one H100.", "DD-r²SCAN relaxation of the perfect supercell, and band edges in the primitive cell, in our DFT code (160 atoms): 14 s on one H100.", "HISS in our DFT code: both charges' relaxations, the points of both curves, and the searches for lower electronic states (160 atoms): 279 s on one H100.", "HISS relaxation of the perfect supercell, and band edges in the primitive cell, in our DFT code (160 atoms): 25 s on one H100.", "r²SCAN in our DFT code: both charges' relaxations, the points of both curves, and the searches for lower electronic states (160 atoms): 961 s on 32 vCPUs (AMD EPYC 9755).", "r²SCAN relaxation of the perfect supercell, and band edges in the primitive cell, in our DFT code (160 atoms): 40 s on 32 vCPUs (Intel Xeon)."]}